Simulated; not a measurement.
{"formula": "Y4PdTe2Se", "space_group": "P2/m", "property": "electric field gradients and quadrupole couplings", "method": {"name": "r²SCAN+rVV10", "program": "dft", "known_error": "In our tests on 74 crystals, 83 quadrupole couplings of various elements lay typically 10% from the measured ones, and within 25% four times in five, though small ones can be far off."}, "notes": ["The gradients are for atoms at rest. Vzz is the tensor's principal value of largest size. A site's number counts its element's sites in the structure's order.", "Spin–orbit coupling is left out, which can move the gradients at and beside Te. In our tests it moved some heavy elements' by next to nothing, and Bi's in Bi₂Se₃ by over half."], "caution": "Some of these results are doubtful; see the notes after them.", "values": {"sites": {"Y1": {"Vzz_1e21_V_per_m2": -3.73, "asymmetry": 0.2}, "Y2": {"Vzz_1e21_V_per_m2": -1.48, "asymmetry": 0.77}, "Pd": {"Vzz_1e21_V_per_m2": null}, "Te1": {"Vzz_1e21_V_per_m2": 3.51, "asymmetry": 0.07}, "Te2": {"Vzz_1e21_V_per_m2": 5.22, "asymmetry": 0.69}, "Se": {"Vzz_1e21_V_per_m2": -1.5, "asymmetry": 0.13, "Vzz_axis": "at 70° to its shortest bond (to Y)"}}}, "structure": {"cell": {"a": 7.368, "b": 4.125, "c": 7.422, "beta": 109.01}, "sites": [["Y", "2m", 0.2553, 0, 0.7744], ["Y", "2n", 0.2263, 0.5, 0.2142], ["Pd", "1a", 0, 0, 0], ["Te", "1f", 0, 0.5, 0.5], ["Te", "1g", 0.5, 0, 0.5], ["Se", "1e", 0.5, 0.5, 0]], "relaxed_in": "r²SCAN+rVV10", "starting_structure": "a calculated one from the Alexandria database"}, "ground_state": {"method": "r²SCAN+rVV10", "program": "dft", "energy_above_hull_meV_per_atom": 36, "magnetic_order": "none"}, "notes_on_the_results": {"notes": ["In 10²¹ V/m², Vzz comes out as −13.3 (asymmetry 0.18) at Pd. That isn't given as a value, since it's what is left of large parts that cancel, on which our codes have disagreed.", "By Löwdin's projections, Se's p orbital along the axis of Vzz holds 1.56 electrons, and the two across it 1.57 each on average. These counts move charge from anions to cations, so they compare only between sites with like neighbours, and to about 0.03 electron. In our tests an imbalance of under 0.2 electron followed the gradient poorly.", "At Y1, Y2, Te1 and Te2, a coarser mesh of k-points may change the gradient by up to a quarter, or by 0.04 × 10²¹ V/m² where it is small."]}, "run_times": {"this_property": ["r²SCAN+rVV10 single point with electric field gradients, 2 runs (8 atoms): 20 s (864 k-points) and 29 s (1,760 k-points) on 16 vCPUs (AMD EPYC).", "r²SCAN+rVV10 single point (8 atoms, 384 k-points): 13 s on 16 vCPUs (AMD EPYC).", "Together these used 17 vCPU-minutes."]}}